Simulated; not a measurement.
{"formula": "GaAs", "space_group": "F-43m", "property": "relaxed structure and ground state", "method": {"name": "rev-vdW-DF2", "program": "VASP 6.6.1", "in_general": "The crystal is relaxed with density functional theory in VASP, a plane-wave PAW code, using rev-vdW-DF2, a nonlocal van der Waals functional, with spin. DFT starts from a learned potential's guess (PET-MAD or PET-OMat) where that lies near the starting structure, and from the starting structure too where the guess goes far. A few collinear magnetic orders are tried wherever a moment survives, and the relaxation keeps the starting symmetry unless such an order lowers it. All this is at 0 K, for perfectly ordered crystals, without zero-point energy, spin–orbit coupling or a Hubbard U. VASP gives the energies, forces and stresses, and our own optimiser moves the atoms and the cell, with the stress corrected for the finite cutoff."}, "values": {"volume_Å3_per_atom": 23.3, "density_g_per_cm3": 5.15, "formation_energy_eV_per_atom": -0.334, "band_gap_eV": 0.18, "least_direct_gap_eV": 0.18, "magnetic_order": "none"}, "structure": {"cell": {"a": 5.713}, "sites": [["Ga", "4a", 0, 0, 0], ["As", "4c", 0.25, 0.25, 0.25]], "relaxed_in": "rev-vdW-DF2", "starting_structure": "a measured one from the Crystallography Open Database", "before_relaxation": {"space_group": "F-43m", "cell": {"a": 5.654}, "sites": [["Ga", "4a", 0, 0, 0], ["As", "4c", 0.25, 0.25, 0.25]]}}, "measured": ["Measured at an unlisted temperature: a = 5.654 Å (Wyckoff, Crystal Structures, volume 1, 1963; COD 9008845). The relaxed volume is 3.2% larger."], "notes_on_the_results": {"notes": ["Relaxed GaAs: space group F-43m, 2 atoms in the primitive cell, 23.30 Å³ per atom, 5.15 g/cm³", "Neighbours: Ga has 4 As at 2.47 Å [GaAs₄ tetrahedron]. As has 4 Ga at 2.47 Å.", "Formation energy: −0.334 eV per atom, from α-Ga (space group Cmce) and grey As (space group R-3m).", "Magnetism: no moments survive from a start with parallel spins.", "Band gap (rev-vdW-DF2): 0.18 eV, direct, at Γ."]}, "run_times": {"this_calculation": ["VASP, rev-vdW-DF2 single point, 2 runs (2 atoms): 15 s (5×5×5 k-mesh, spin-polarised, light settings) and 16 s (432 k-points) on 16 vCPUs (AMD EPYC).", "The learned potential PET-OMat, finite-difference Hessian to precondition DFT's relaxation (2 atoms): 10 s on 4 vCPUs (AMD EPYC).", "VASP, rev-vdW-DF2 relaxation (2 atoms, 6×6×6 k-mesh, 3 steps): 27 s on 16 vCPUs (AMD EPYC).", "VASP, rev-vdW-DF2 single point with band energies (2 atoms, 432 k-points, bands at 100 k-points): 28 s on 16 vCPUs (AMD EPYC).", "Together these used 24 vCPU-minutes."]}}